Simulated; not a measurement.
{"property": "XPS core-level shifts at a defect", "host": "α-Al₂O₃", "formula": "Al2O3", "space_group": "R-3c", "defect": "C on a site of O next to Mg on a site of Al", "symbol": "C_O–Mg_Al(+1)", "charge": 1, "series": ["Core-level shifts of C in α-Al₂O₃", "Core-level shifts of Mg in α-Al₂O₃", "Core-level shifts of the host's atoms around a guest on a site of O next to Mg on a site of Al in α-Al₂O₃"], "method": "Every value is calculated by DFT, and not measured, in the plane-wave PAW program VASP 6.6.1. The cell has 190 sites, on a lattice from r²SCAN in our DFT code, with one mean-value k-point, a cutoff of 410 eV and the PAW files Al_GW, C, Mg_GW and O. The start is the lowest state of this charge in an earlier search of many sites, shapes and spins, in r²SCAN and HSE06. Its relaxation is in the meta-GGA r²SCAN, as a closed shell. That state's bonds, charges and core levels are used to choose at most three atoms, within 5.5 Å of the defect. On that structure, r²SCAN, the screened hybrid HSE06 and the GGA PBEsol give each one's binding energy as the difference of two total energies (ΔSCF), without and with a whole core hole. Its electron leaves the cell, the valence electrons relax, and the atoms and the other core electrons are held. The hole has no spin, and there is no spin–orbit coupling. Such an energy holds a constant of the PAW file, so only its shift is given, from a reference in the same supercell. Our own code aligns each cell with the perfect one by its far atoms' core levels, and takes out the potential of a charged defect's images, as Kumagai and Oba's point charges (Phys. Rev. B 89, 195205) in the crystal's calculated static permittivity. Bader charges are from critic2, with the smooth valence density summed in the whole density's basins, so they can differ from all-electron ones. The warm-ups start from neutral atoms' density, which in a charged cell draws a harmless warning from VASP's mixer (BRMIX).", "definitions": "A positive shift is to a higher binding energy. It's that between two peaks of one sample, with one Fermi level, in the limit of few defects. A defect that moves the Fermi level also moves all the peaks together, which isn't counted. A charged defect's own potential is counted, with no screening by free carriers or by a nearby defect of the other sign. The initial-state part is from the Kohn–Sham core level in the ground state, and the screening part is the rest, which is negative where the electrons screen the hole better than at the reference. The final state is the one that an SCF with a closed shell reached, and there are no satellites, widths or intensities. Few atoms lie beside a dilute defect, so a shift doesn't show that its peak could be seen. A small v is a vacancy.", "lab_check": "This method missed its lab check, whose mark was a mean miss of 25%. On 36 shifts of a host's atom with one or two known bonds changed, r²SCAN's mean miss was 0.63 eV, or 56% of the measured shifts' mean size (59% in HSE06 and 52% in PBEsol). Of the 34 that were measured at 0.3 eV or more, it gave 33 the right sign and 1 almost no shift, but it gave the smaller shift of Si–H in silicon the wrong sign. All are lines of O, C, Si, Ge or As, so no metal's line was checked, and none was measured at a lone defect in a bulk crystal. They are of the same bond at a surface, at an interface or in a film, where its strain, screening and charge differ. Our shift was too large in 13 of the 14 where our defect was charged (mostly O–H), and too small in 15 of the 22 where it was neutral. On 6 shifts between two forms of a guest, mostly in heavily doped or implanted samples, r²SCAN's mean miss was 2.55 eV (89%), with every sign right. Most of that miss is from two shifts in SiO₂ between forms of opposite charge, which it made about 2.5 times too large.", "known_error": "In our tests in r²SCAN, a cell about twice as large moved 35 shifts at 16 charged defects by a mean 0.02 eV (1.5% of their mean size) and at most 0.08, and 12 shifts at 6 neutral ones by a mean 0.04 eV (6%) and at most 0.15, at a deep defect in silicon. A cutoff of 600 eV with harder PAW files for the light elements moved 20 shifts by a mean 0.01 eV (0.7%). Like atoms' core levels in the perfect cells differ by up to 0.04 eV, and mostly by under 0.01, so a shift of under 0.1 eV means little. Searching 61 defects again, with three times the random moves, found a lower state at 7 of their 183 stable charges (4%).", "notes": ["In our test on one pair of gas molecules, the frozen core of this PAW file for Mg made the Mg 2p shift 13% larger than all-electron ΔSCF's in PySCF."], "lines": [{"line": "C 1s", "atom": "C1", "which": "the defect's own C", "neighbours_in_r²SCAN": "2 O at 1.55 to 1.59 Å, 2 Al at 2.02 to 2.06 Å and 1 Mg at 2.13 Å", "Bader_charge_in_r²SCAN_e": -0.52, "against": "the line of C_Al(+1) in the same crystal", "note": "With the hole in the reference the lowest empty level lies only 0.16 eV in r²SCAN and 0.14 eV in PBEsol above the highest filled one, at this k-point. So some charge may have fallen towards that hole, or another final state may lie close by, and this shift is less sure.", "shift_eV": {"r²SCAN": -5.77, "HSE06": -5.99, "PBEsol": -5.19}, "agreement_between_methods": "The three methods agree on the sign. They span 0.80 eV, or 14% of their mean size.", "parts_in_r²SCAN_eV": {"initial_state": -5.42, "screening": -0.35}, "alignment_and_images_included_in_r²SCAN_eV": 0.02, "reference_sites_in_r²SCAN": [{"neighbours": "3 O at 1.30 Å", "Bader_charge_e": 2.31}]}, {"line": "Mg 2p", "atom": "Mg2", "which": "the defect's own Mg", "neighbours_in_r²SCAN": "5 O at 1.88 to 2.16 Å and 1 C at 2.13 Å", "Bader_charge_in_r²SCAN_e": 1.65, "against": "the line of Mg_Al(-1) in the same crystal", "shift_eV": {"r²SCAN": 1.04, "HSE06": 1.04, "PBEsol": 1.01}, "agreement_between_methods": "The three methods agree on the sign. They span 0.03 eV, or 3% of their mean size.", "parts_in_r²SCAN_eV": {"initial_state": 1.17, "screening": -0.13}, "alignment_and_images_included_in_r²SCAN_eV": 0.67, "reference_sites_in_r²SCAN": [{"neighbours": "6 O at 1.95 to 2.09 Å", "Bader_charge_e": 1.66}]}, {"line": "O 1s", "atom": "O4", "which": "the O whose bonds the defect changes most, or one of several such, which is on or near a site of its own, 1.6 Å from the nearest part of the defect", "neighbours_in_r²SCAN": "1 C at 1.59 Å, 2 Al at 1.87 to 1.98 Å and 1 Mg at 2.04 Å", "Bader_charge_in_r²SCAN_e": -1.39, "against": "the line of O in the perfect crystal", "shift_eV": {"r²SCAN": 1.48, "HSE06": 1.51, "PBEsol": 1.51}, "agreement_between_methods": "The three methods agree on the sign. They span 0.03 eV, or 2% of their mean size.", "parts_in_r²SCAN_eV": {"initial_state": 1.98, "screening": -0.5}, "alignment_and_images_included_in_r²SCAN_eV": 0.31, "reference_sites_in_r²SCAN": [{"neighbours": "4 Al at 1.86 to 1.97 Å", "Bader_charge_e": -1.67}]}], "structure_in_r²SCAN": {"shape": "One C lies between the sites, with 2 O at 1.55 to 1.59 Å, 2 Al at 2.02 to 2.06 Å and 1 Mg at 2.13 Å. One Mg lies on a 6-fold site of Al, with 5 O at 1.88 to 2.16 Å and 1 C at 2.13 Å. A 4-fold site of O is empty, 1.06 Å from the C and 1.95 Å from the Mg. Those two atoms are 2.13 Å apart.", "largest_force_eV_per_Å": 0.01, "triplet_above_the_closed_shell_at_this_structure_and_k_point_eV": 3.46, "nearest_and_most_shifted_atoms": {"columns": "atom, x, y and z (Å from the defect's middle), Bader charge (e), and initial-state shift (eV; Al 2p, C 1s, Mg 2p and O 1s) from its own site in the perfect crystal, or for one of the defect's own atoms from its reference", "rows": ["C1 -0.779 0.367 -0.304 -0.52 -5.42", "Mg2 1.281 -0.163 -0.241 +1.65 +1.17", "O3 -1.917 0.034 -1.309 -1.41 +2.27", "O4 0.152 1.133 -1.347 -1.39 +1.98", "O5 2.166 -1.601 0.577 -1.65 -0.27", "O6 1.883 1.496 0.597 -1.65 -0.21", "O7 2.630 -0.123 -1.695 -1.66 -0.03", "Al8 -1.287 1.441 1.332 +2.47 -0.05", "Al9 -1.073 -1.603 -0.826 +2.48 +0.24", "Al10 -1.296 -1.547 1.955 +2.49 +0.59", "O11 0.463 -1.463 -1.753 -1.66 -0.15", "O12 -2.618 -1.453 0.574 -1.67 +0.57", "Al13 -1.273 1.360 -2.542 +2.51 +0.62", "O14 -0.473 -2.705 0.548 -1.69 +0.75", "O15 -1.946 0.022 2.649 -1.67 +0.50", "O16 -2.993 1.448 0.583 -1.67 +0.17", "Al17 -3.739 -0.092 -3.027 +2.50 +0.63", "O18 -2.705 1.249 -3.759 -1.67 +0.73", "O19 -4.258 -1.315 -1.613 -1.67 +0.68"]}, "references": {"C_Al(+1)": "One C lies 0.86 Å from a 6-fold site of Al, with 3 O at 1.30 Å.", "Mg_Al(-1)": "One Mg lies on a 6-fold site of Al, with 6 O at 1.95 to 2.09 Å."}, "primitive_cell_Å": ["-4.7596 0.0000 0.0000", "2.3798 -4.1219 0.0000", "-2.3798 1.3740 4.3321"], "supercell_matrix": [[-2, -3, -1], [0, 2, -1], [3, 0, -1]], "nearest_image_Å": 12.7}, "run_times": ["r²SCAN relaxation in VASP, with core levels and a triplet's single point, 3 runs (190 atoms): 694 to 744 s each on 16 vCPUs (AMD EPYC, Intel Xeon).", "r²SCAN relaxation of the perfect cell in VASP, with core levels and Bader charges (190 atoms): 284 s on 16 vCPUs (AMD EPYC).", "r²SCAN single point in VASP, and its Bader charges in critic2, 4 runs (190 atoms): 188 to 291 s each on 16 vCPUs (AMD EPYC, Intel Xeon).", "r²SCAN single points without a core hole and with each, in VASP, from a semilocal warm-up, 4 runs (190 atoms): 305 to 1,558 s each on 16 vCPUs (AMD EPYC, Intel Xeon).", "HSE06 single point without a core hole, in VASP, from a semilocal warm-up, 4 runs (190 atoms): 774 to 1,522 s each on 16 vCPUs (AMD EPYC, Intel Xeon).", "HSE06 single point with a core hole, in VASP, from a semilocal warm-up, 6 runs (190 atoms): 1,090 to 1,529 s each on 16 vCPUs (AMD EPYC, Intel Xeon).", "PBEsol single points without a core hole and with each, in VASP, from a semilocal warm-up, 4 runs (190 atoms): 150 to 294 s each on 16 vCPUs (AMD EPYC, Intel Xeon).", "PBEsol single point without a core hole, in VASP, from a semilocal warm-up (190 atoms): 63 s on 16 vCPUs (Intel Xeon)."]}